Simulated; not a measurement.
{"formula": "Ga5P3Se2S", "space_group": "Pmm2", "property": "electric field gradients and quadrupole couplings", "method": {"name": "r²SCAN", "program": "dft", "known_error": "In our tests on 74 crystals, 83 quadrupole couplings of various elements lay typically 10% from the measured ones, and within 25% four times in five, though small ones can be far off."}, "notes": ["The gradients are for atoms at rest. Vzz is the tensor's principal value of largest size. A coupling is the size of eQVzz/h, for the isotope's tabulated quadrupole moment Q (Stone, IAEA, INDC(NDS)-0833, 2021). A site's number counts its element's sites in the structure's order.", "The remaining notes are on the crystal's structure and ground state.", "The gap in r²SCAN is typically 20 to 30% too narrow, by our tests."], "values": {"sites": {"Ga1": {"Vzz_1e21_V_per_m2": 0.055, "asymmetry": 0.38, "Vzz_axis": "along a", "isotope": "69Ga", "quadrupole_coupling_size_MHz": 0.226, "highest_NQR_line_MHz": 0.116}, "Ga2": {"Vzz_1e21_V_per_m2": -5.8, "asymmetry": 0.48, "Vzz_axis": "at 21° to its shortest bond (to S)", "isotope": "69Ga", "quadrupole_coupling_size_MHz": 24.0, "highest_NQR_line_MHz": 12.5}, "Ga3": {"Vzz_1e21_V_per_m2": 3.27, "asymmetry": 0.18, "Vzz_axis": "towards a neighbouring Se", "isotope": "69Ga", "quadrupole_coupling_size_MHz": 13.5, "highest_NQR_line_MHz": 6.79}, "P1": {"Vzz_1e21_V_per_m2": 0.23, "asymmetry": 0.19}, "P2": {"Vzz_1e21_V_per_m2": 0.1, "asymmetry": 0.44}, "Se": {"Vzz_1e21_V_per_m2": -18.1, "asymmetry": 0.1}, "S": {"Vzz_1e21_V_per_m2": -14.5, "asymmetry": 0.68, "isotope": "33S", "quadrupole_coupling_size_MHz": 24.3, "highest_NQR_line_MHz": 13.0}}}, "structure": {"cell": {"a": 3.85, "b": 11.437, "c": 5.493}, "sites": [["Ga", "1a", 0, 0, 0], ["Ga", "2g", 0, 0.3416, 0.0083], ["Ga", "2h", 0.5, 0.1653, 0.4971], ["P", "1c", 0.5, 0, 0.7511], ["P", "2g", 0, 0.1693, 0.2487], ["Se", "2h", 0.5, 0.3456, 0.7293], ["S", "1b", 0, 0.5, 0.2422]], "relaxed_in": "r²SCAN", "starting_structure": "a calculated one, made by putting other elements into a structure from the Materials Project or the Crystallography Open Database and relaxing it with the learned potential PET-OMat"}, "ground_state": {"method": "r²SCAN", "program": "dft", "energy_above_hull_meV_per_atom": 5, "magnetic_order": "none"}, "notes_on_the_results": {"notes": ["By Löwdin's projections, Ga1's p orbital along the axis of Vzz holds 0.62 electrons, and the two across it 0.62 each on average; Ga2's p orbital along the axis of Vzz holds 0.60 electrons, and the two across it 0.56 each on average; Ga3's p orbital along the axis of Vzz holds 0.58 electrons, and the two across it 0.62 each on average. These counts move charge from anions to cations, so they compare only between sites with like neighbours, and to about 0.03 electron. In our tests an imbalance of under 0.2 electron followed the gradient poorly."]}, "run_times": {"this_property": ["r²SCAN single point with electric field gradients (11 atoms, 180 k-points): 20 s on 4 vCPUs (AMD EPYC).", "r²SCAN single point (11 atoms, 180 k-points): 38 s on 4 vCPUs (AMD EPYC).", "Together these used 3.9 vCPU-minutes."]}}